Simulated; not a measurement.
{"formula": "BaAgAs2", "space_group": "Cmcm", "property": "Bader charges", "method": {"name": "r²SCAN+rVV10, with Bader's analysis of the density", "program": "our DFT code", "known_error": "In our tests on over 100 crystals, our DFT code's and VASP's mean charges of an element differed by 0.01 e in the median, and by about 0.3 e at most, in perchlorates, where our DFT code's match a calculation with all the electrons."}, "notes": ["Sites are numbered by element in the order of the structure's list, and are given only where an element's atoms differ by 0.05 e or more.", "A Bader charge is not an oxidation state: in a salt it's usually smaller, and in an alloy it also counts how the atoms share the space.", "Our own script averages the atoms' charges, and gives any maximum of the density on a bond between two like atoms of a non-metal or metalloid to those atoms.", "Electrons between the atoms, as in an electride, count as an atom's unless the density has a maximum there."], "structure": {"cell": {"a": 4.78, "b": 17.68, "c": 4.725}, "sites": [["Ba", "4c", 0, 0.1056, 0.25], ["Ag", "4c", 0, 0.3199, 0.25], ["As", "4c", 0, 0.4694, 0.25], ["As", "4c", 0, 0.75, 0.25]], "relaxed_in": "r²SCAN+rVV10", "starting_structure": "a calculated one from the Open Quantum Materials Database"}, "values": {"mean_charges_e": {"Ba": 1.33, "Ag": -0.06, "As": -0.63}, "charges_of_unlike_sites_e": {"As1": -0.74, "As2": -0.53}, "mean_basin_volumes_Å3": {"Ba": 26.7, "Ag": 20.2, "As": 26.4}}, "ground_state": {"method": "r²SCAN+rVV10", "program": "our DFT code", "energy_above_hull_meV_per_atom": 38, "magnetic_order": "none"}, "run_times": {"this_property": ["Our DFT code, r²SCAN+rVV10 single point with Bader charges (8 atoms, 448 k-points): 36 s on 4 vCPUs (AMD EPYC)."]}}